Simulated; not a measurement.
{"formula": "NbO2", "space_group": "I4_1/amd", "property": "surface energy and work function", "of": {"face": "(1 0 1)", "termination": "O, with NbO at 0.90 Å beneath it as cut"}, "method": {"name": "r²SCAN on a slab", "program": "dft", "known_error": "In our r²SCAN tests, work functions were 0.2 eV too low on average and up to 0.7 (37 faces of 16 crystals), and five elements' mean surface energies within 21% of measurement; compounds' are untested."}, "notes": ["The surface stress is rough: in our test on one face of a metal, it went from 0.8 to 1.9 N/m with the mesh and the thickness.", "The cut breaks 10.3 Nb–O (2.01 Å) bonds per nm², for the two new faces together.", "The slab is bare and stoichiometric. A learned potential (PET-OMat) chose its cut and starting positions, from which r²SCAN relaxed it. A reconstruction may have been missed, and no other thickness was tried."], "values": {"surface_energy_J_per_m2": 0.94, "work_function_eV": 4.09, "tensile_surface_stress_averaged_over_directions_N_per_m": -1.1, "outer_atoms_move_out_from_slab_middle_A": {"O": -0.03}}, "structure": {"origin_choice": 2, "cell": {"a": 4.015, "c": 8.799}, "sites": [["Nb", "4a", 0, 0.75, 0.125], ["O", "8e", 0, 0.25, 0.1191]], "relaxed_in": "r²SCAN", "starting_structure": "a calculated one from the Alexandria database", "slab": {"atoms": 24, "thickness_A": 14.6, "surface_cell": {"a": 4.02, "b": 5.24, "gamma": 112.5}}}, "ground_state": {"method": "r²SCAN", "program": "dft", "energy_above_hull_meV_per_atom": 72, "magnetic_order": "none"}, "notes_on_the_results": {"notes": ["The remaining notes are on the crystal's structure and ground state.", "The crystal lies 72 meV per atom above another structure of this formula, one from the Materials Project in space group I4_1/a."]}, "run_times": {"this_property": ["The learned potential PET-OMat, first guess at the structure, which DFT may not use (6 atoms): 12 s on 4 vCPUs (AMD EPYC).", "The learned potential PET-OMat, screening and relaxations of candidate slabs, 3 runs (at most 112 atoms): from 41 s (1 face) to 4.9 min (12 faces) on 16 vCPUs (AMD EPYC), summing to 6.3 min.", "r²SCAN relaxation in a fixed cell, 3 runs (cell with vacuum): from 32 s (24 atoms, 81 k-points, 7 steps) to 87 s (30 atoms, 45 k-points, 9 steps) on 16 vCPUs (Intel Xeon), summing to 3.0 min.", "r²SCAN single point, 3 runs (cell with vacuum): from 31 s (24 atoms, 196 k-points) to 43 s (30 atoms, 98 k-points) on 16 vCPUs (Intel Xeon), summing to 1.9 min.", "r²SCAN single point, 3 runs (6 atoms): from 25 s (2,940 k-points) to 86 s (2,744 k-points) on 4 vCPUs, summing to 2.9 min.", "Together these used 3.2 vCPU-hours.", "These runs were for 3 cuts of its faces together."]}}